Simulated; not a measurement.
{"formula": "Li2Mg2NiIrSn2", "space_group": "P-4m2", "property": "orbital make-up of the electronic states", "method": {"name": "r²SCAN, with Löwdin's projections of the states", "program": "our DFT code", "known_error": "In our tests on 61 crystals, our DFT code and VASP agreed within 0.05 eV on a centre and 1 point on a share nine times in ten, but another choice of orbitals often changes a share by 10 to 60% of itself, and typically moves a centre by 0.1 eV, or by 0.3 for an early metal's d and 0.7 for a metal's p."}, "notes": ["Our DFT code projects the states on free atoms' orbitals, made orthogonal by Löwdin's method, and our own script averages over energy, so counts and shares are approximate.", "A shell's centre is the mean energy of the middle 80% of its filled states, over all its element's atoms, and its marks are the means around their 10% and 90% points. Its count includes its share of the bonds, so a formally empty shell has one too.", "Energies are from the Fermi level, and states are counted down to −12 eV, or −17 for Sn 5s and Sn 5p. A shell may have gaps between its marks, so its centre is a mean and needn't be a level. Weight in a distant band can pull a mark far out, and the centre too.", "Densities of states are of both spins, and are converged to about 5%, except beside narrow peaks and in dips. Those at the Fermi level are averaged over about 0.1 eV, so beside a steep edge they take in its tail.", "The rest of the states lies in shells that aren't named, such as most elements' outer s, or in no orbital, as between the atoms. Most metals' empty p shells aren't projected on, so their neighbours' counts and shares take in part of that weight.", "These states are calculated without spin–orbit coupling, which would split Ir 5d and Sn 5p."], "values": {"filled_shells": {"Ni 3d": {"electrons_per_atom": 9.0, "centre_eV": -1.61, "lower_mark_eV": -2.7, "upper_mark_eV": -0.8}, "Ir 5d": {"electrons_per_atom": 8.5, "centre_eV": -2.5, "lower_mark_eV": -4.1, "upper_mark_eV": -1.0}, "Sn 5s": {"electrons_per_atom": 1.5, "centre_eV": -8.13, "lower_mark_eV": -9.4, "upper_mark_eV": -4.0}, "Sn 5p": {"electrons_per_atom": 3.6, "centre_eV": -3.3, "lower_mark_eV": -5.4, "upper_mark_eV": -0.6}}, "states_at_the_fermi_level_per_eV_per_atom": 0.36, "mean_states_per_eV_per_atom_in_ranges_from_the_fermi_level": {"−1.5 to 0 eV": 0.59, "−0.3 to 0 eV": 0.4, "0 to 0.3 eV": 0.33, "0 to 1.5 eV": 0.22}, "shares_at_the_fermi_level_percent": {"Sn 5p": 39, "Ir 5d": 21, "Ni 3d": 17, "Sn 5s": 3, "the rest": 20}, "states_at_the_fermi_level_per_eV_per_atom_of_its_element": {"Ni 3d": 0.51, "Ir 5d": 0.6, "Sn 5s": 0.038, "Sn 5p": 0.57}}, "structure": {"cell": {"a": 4.475, "c": 6.311}, "sites": [["Li", "1a", 0, 0, 0], ["Li", "1c", 0.5, 0.5, 0.5], ["Mg", "2g", 0, 0.5, 0.2495], ["Ni", "1b", 0.5, 0.5, 0], ["Ir", "1d", 0, 0, 0.5], ["Sn", "2g", 0, 0.5, 0.7571]], "relaxed_in": "r²SCAN", "starting_structure": "a calculated one from the Open Quantum Materials Database"}, "ground_state": {"method": "r²SCAN", "program": "our DFT code", "energy_above_hull_meV_per_atom": 4, "magnetic_order": "none"}, "notes_on_the_results": {"notes": ["Within 1.5 eV of the Fermi level the density of states, per eV and atom and averaged over about 0.1 eV, is highest (1.90) at the lower end of that range. Within 1.5 eV of the Fermi level it is lowest (0.090) at the upper end of that range."]}, "run_times": {"this_property": ["Our DFT code, r²SCAN single point with density of states (8 atoms, 384 k-points, 2,475-point k-mesh for the density of states): 22 s on 16 vCPUs (Intel Xeon)."]}}